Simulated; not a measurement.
{"formula": "CaNiGe3", "space_group": "I4mm", "property": "plasma frequency and Fermi velocity", "method": {"name": "r²SCAN", "program": "The DFT code and BoltzTraP2 26.3.1", "known_error": "In our tests on 28 metals, its plasma frequencies missed the measured ones by 13% in the median and were mostly too high, most of all in the magnets Fe and FeSn, at 1.7 and 2.6 times the measured."}, "notes": ["BoltzTraP2 interpolated the bands from 556 irreducible k-points. The sums over the Fermi surface are at 300 K, without spin–orbit coupling. The plasma frequency is Drude's, unscreened. All electrons are taken to have one mean free path λ, which isn't calculated. Correlations that make electrons heavier are left out."], "structure": {"cell": {"a": 4.273, "c": 9.882}, "sites": [["Ca", "2a", 0, 0, 0], ["Ni", "2a", 0, 0, 0.348], ["Ge", "2a", 0, 0, 0.5806], ["Ge", "4b", 0, 0.5, 0.2466]], "relaxed_in": "r²SCAN", "starting_structure": "a calculated one from the Alexandria database"}, "values": {"plasma_frequency_eV": 4.69, "rms_fermi_velocity_1e5_m_per_s": 6.74, "resistivity_times_mean_free_path_1e-16_ohm_m2": 16.3, "lowest_plasma_frequency_eV": 4.23, "highest_plasma_frequency_eV": 4.91, "resistivity_times_mean_free_path_along_best_axis_1e-16_ohm_m2": 15.5, "resistivity_times_mean_free_path_along_worst_axis_1e-16_ohm_m2": 18.2}, "ground_state": {"method": "r²SCAN", "program": "dft", "energy_above_hull_meV_per_atom": 15, "magnetic_order": "none"}, "notes_on_the_results": {"notes": ["The plasma frequency is 4.91 eV in the ab plane and 4.23 along c, with a root mean square of 4.69. On their own k-mesh, these sums have 0.33 states per eV and atom at the Fermi level.", "The resistivity times λ is 15.5 × 10⁻¹⁶ Ω m² in the ab plane and 18.2 along c, with a harmonic mean of 16.3."]}, "run_times": {"this_property": ["r²SCAN single point with band energies, 4 runs (5 atoms, 512 k-points): from 15 s (bands at 89 k-points) to 26 s (bands at 320 k-points) on 4 vCPUs (AMD EPYC), summing to 88 s.", "r²SCAN single point with band energies (5 atoms, 512 k-points, bands at 556 k-points): 10 s on 16 vCPUs (AMD EPYC).", "BoltzTraP2, band interpolation and Boltzmann transport, 3 runs (5 atoms, 3 bands): from 6 s (89 irreducible k-points) to 9 s (556 irreducible k-points) on 4 vCPUs (AMD EPYC), summing to 21 s.", "Together these used 9.9 vCPU-minutes."]}}